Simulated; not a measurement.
{"formula": "Pr2Tl", "space_group": "Pmmn", "property": "surface energy and work function", "of": {"face": "(1 0 0)", "termination": "Pr2Tl, with Pr2Tl at 2.83 Å beneath it as cut"}, "method": {"name": "r²SCAN on a slab", "program": "our DFT code", "known_error": "In our r²SCAN tests on four faces of Fe and Ni, work functions were 0.25 to 1.0 eV too low, and Fe's mean surface energy matched measurement; other magnets' are untested."}, "notes": ["The slab was started in the crystal's magnetic order, and no other was tried at the face.", "The surface stress is rough: in our test on one face of a metal, it went from 0.8 to 1.9 N/m with the mesh and the thickness.", "The moments are sizes, for each element's outermost atoms, however deep those lie. Each is within a sphere whose radius is about 0.4 of its atom's shortest bond, so a change in that bond at the face changes the value by that alone.", "The cut breaks 17.8 Pr–Tl (3.17 to 3.86 Å) and 11.8 Pr–Pr (3.64 to 3.75 Å) bonds per nm², for the two new faces together.", "The slab is bare and stoichiometric. A learned potential (PET-OMat) chose its cut and starting positions, from which r²SCAN relaxed it, with its middle held. A reconstruction may have been missed, and no other thickness was tried.", "The values leave out spin–orbit coupling.", "The remaining notes are on the crystal's structure and ground state.", "Pr is calculated as trivalent, with its 4f electrons held in the core, so their moment and levels are left out. Its PAW file is pslibrary's, regenerated with an added f projector that was set by agreement with VASP.", "The ground state's values with spin–orbit coupling are our DFT code's without it, plus the changes that VASP finds in r²SCAN, since our DFT code can't add it with our PAW files that hold 4f electrons in the core.", "r²SCAN can give a metal moments that are too large, or that the real one lacks, and can choose the wrong order."], "structure": {"origin_choice": 2, "cell": {"a": 5.666, "b": 6.994, "c": 9.656}, "sites": [["Pr", "2a", 0.25, 0.25, 0.0733], ["Pr", "2b", 0.25, 0.75, 0.4009], ["Pr", "4e", 0.25, 0.5176, 0.736], ["Tl", "2a", 0.25, 0.25, 0.4157], ["Tl", "2b", 0.25, 0.75, 0.0739]], "relaxed_in": "r²SCAN", "starting_structure": "a calculated one from the Materials Project", "slab": {"atoms": 48, "thickness_A": 11.3, "surface_cell": {"a": 6.99, "b": 19.31, "gamma": 90.0}}}, "values": {"surface_energy_J_per_m2": 0.84, "work_function_eV": 3.41, "tensile_surface_stress_averaged_over_directions_N_per_m": 1.0, "outer_atoms_move_out_from_slab_middle_A": {"Pr": {"least": -0.11, "greatest": 0.12}, "Tl": {"least": -0.09, "greatest": 0.04}}, "moment_within_spheres_of_topmost_atoms_μB": {"Pr": 0.28}, "their_moment_within_spheres_in_the_crystal_μB": {"Pr": 0.24}}, "ground_state": {"method": "r²SCAN", "program": "our DFT code", "energy_above_hull_meV_per_atom": 0, "magnetic_order_without_4f_moments": "ferromagnetic"}, "notes_on_the_results": {"notes": ["The remaining notes are on the crystal's structure and ground state.", "The crystal's relaxation began in space group P6_3/mmc with 6 atoms in the primitive cell, and didn't keep that symmetry."]}, "run_times": {"this_property": ["The learned potential PET-OMat, first guess at the structure, which DFT may not use (24 atoms): 11 s on 4 vCPUs (AMD EPYC).", "The learned potential PET-OMat, screening and relaxations of candidate slabs, 3 runs (at most 96 atoms): from 1.7 min (1 face) to 6.2 min (14 faces) on 16 vCPUs (AMD EPYC), summing to 9.6 min.", "Our DFT code, r²SCAN relaxation in a fixed cell, 5 runs (spin-polarised, cell with vacuum): from 94 s (24 atoms, 42 k-points, 6 steps) to 6.2 min (48 atoms, 24 k-points, 5 steps) on 16 vCPUs (AMD EPYC), summing to 19 min.", "Our DFT code, r²SCAN single point, 9 runs (spin-polarised): from 1.8 min (24 atoms, 320 k-points) to 4.4 min (48 atoms, 40 k-points, cell with vacuum) on 16 vCPUs (AMD EPYC), summing to 22 min.", "Together these used 13 vCPU-hours.", "These runs were for 5 cuts of its faces together."]}}